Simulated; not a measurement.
{"formula": "SiC", "space_group": "F-43m", "property": "point defect", "of": {"defect": "Er on C's site"}, "method": {"name": "HSE06 supercell at one k-point, with the atoms relaxed from where r²SCAN left them after a search in PBEsol, and corrected for its size, with r²SCAN's changes of energy in a larger supercell of 144 atoms, with the 4f electrons of Er held in the core, as many as Er³⁺ has", "program": "VASP 6.6.1, with our DFT code for the band gap and the permittivities, and pydefect 0.10.1 for the correction", "known_error": "This sort of defect wasn't checked systematically, but donors' levels deeper than 0.1 eV were 0.3 eV from measured ones on average, and anion vacancies' 0.5 eV; any level at which the 4f shell of Er gains or loses an electron is missing, and so is any charge that needs one; those tests had no larger supercell and no relaxation in the hybrid. This method failed a later check on impurities of many sorts, though it would have passed without the cases in Ge. It missed 11 of 52 measured levels, and we allowed at most a fifth. With each missed one put at a band edge, it was off by 17% of the gap on average, and a guess of mid-gap by 24%. That leaves out 54 more, which it hadn't settled or hadn't been run for. Of the 33 in hosts other than Ge it missed 2, and was off by 9%, against that guess's 24%."}, "notes": ["The remaining notes are on the crystal's structure and ground state.", "The gap in r²SCAN is typically 20 to 30% too narrow, by our tests."], "caution": "Some of these results are doubtful; see the notes after them.", "values": {"stable_charges": null, "transition_levels": null}, "structure": {"cell": {"a": 4.356}, "sites": [["Si", "4a", 0, 0, 0], ["C", "4c", 0.25, 0.25, 0.25]], "relaxed_in": "r²SCAN", "starting_structure": "a measured one from the Crystallography Open Database"}, "ground_state": {"method": "r²SCAN", "program": "our DFT code", "energy_above_hull_meV_per_atom": 0, "magnetic_order": "none"}, "notes_on_the_results": {"notes": ["Charges from +3 to −1 were calculated, in a supercell of 72 atoms whose images lie 9.7 Å apart. There, at one mean-value k-point, away from Γ, VASP relaxed 17 defect structures with PBEsol, and then, with r²SCAN, the best at each charge that the defect held. A relaxation stops, often at its first step in the second functional, once it is predicted to gain under 4 meV more in the first or 8 meV in the second, and that gain is counted. One that runs out of steps may have up to 50 meV left. The size correction (after Kumagai and Oba) uses a static permittivity of 9.8.", "VASP then relaxed the perfect cell and five of the defect's structures in HSE06, on the same lattice. The perfect cell's atoms hardly moved. The valence-band top is the perfect cell's highest level, moved by r²SCAN's step from its k-point to the true top, and the gap of 2.2 eV is HSE06's by our DFT code.", "With r²SCAN, VASP also relaxed the states that are stable or nearly so in a larger supercell, of 144 atoms whose images lie 12.7 Å apart, and corrected them likewise. That changed their energies by +0.49 eV at +3, +0.51 eV at +2, +0.47 eV at +1 and +0.12 eV at 0. HSE06 wasn't run in that cell, and its energies at those charges are given the same changes. A still larger cell might move a level by up to as much again, either way.", "Its levels in HSE06 aren't settled, since not every run finished soundly.", "Counting from the valence-band top, the study from r²SCAN's energies, in the same gap, has (+3/+2) at 1.09 eV; (+2/+1) at 1.78 eV; (+1/0) at 1.90 eV.", "These further numbers aren't settled. By HSE06's own states, at +3, +2 and 0, (+3/+2) lies 1.09 eV above the valence-band top, and (+2/0) lies 0.48 eV below the conduction-band bottom.", "The functionals r²SCAN and DD-RSH-CAM agree that this defect can turn positive (a donor level), and that it is stable at a charge of +3, +2, +1 and 0. A level counts here however deep it is, and needn't dope the crystal. Further charges may be stable in each. The defect has no settled list of charges in HSE06. Of the levels that can be compared, (+2/+1) differs most: r²SCAN and DD-RSH-CAM put it 80% and 72% of the way up their gaps, and differ by 8% of the gap. Levels that aren't settled in HSE06 are left out of this comparison, and the functionals may differ more on those. These results aren't independent: each hybrid starts from r²SCAN's structures and spins and tries no other charge, and r²SCAN takes HSE06's band edges.", "Across a series of dopants on C's site in this crystal, r²SCAN, HSE06 and DD-RSH-CAM only partly agree on the trend of the levels that all three give as values. Among 7 dopants, 14 pairs of those levels have the same charges and lie at least 5% of the gap apart in some functional, and all three put 10 of these pairs in the same order. That leaves out any level that one of them doesn't settle, on which they may agree less. On whether a dopant can turn positive, negative, both or neither anywhere in the gap, they agree for 7 of the 7 whose stable charges all three give."]}, "run_times": {"this_property": ["Our DFT code, r²SCAN single point (2 atoms, 432 k-points): 3 s on 4 vCPUs (AMD EPYC).", "Our DFT code, HSE06 single point with band energies (2 atoms, 432 k-points, bands at 1 k-point): 4 s on 16 vCPUs (AMD EPYC).", "Our DFT code, r²SCAN single point with band energies (2 atoms, 10×10×10 k-mesh, bands at 4 k-points): 3 s on 4 vCPUs (AMD EPYC).", "Our DFT code, r²SCAN DFPT Γ-point phonons, permittivity and Born charges with their ground state (2 atoms, 432 k-points, further k-points of its own for the field's response): 5 s on 4 vCPUs (AMD EPYC).", "pydefect, finite-size charge corrections, 25 runs: 1 to 3 s each on 4 vCPUs (AMD EPYC), summing to 57 s.", "Its runs, timed or not, include those on the perfect crystal, and the semilocal search for the defect's structures."]}}